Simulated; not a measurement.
{"formula": "NiCm6Si2S14", "space_group": "P3", "property": "relaxed structure and formation energy", "method": {"name": "r²SCAN", "program": "dft", "known_error": "On compounds of Pa to Cm in our tests, with or without rVV10, it missed over 50 measured formation enthalpies by 0.07 to 0.08 eV per atom and 147 volumes by 2.2% on average."}, "notes": ["DFT took every step of the relaxation. No distortion of lower symmetry was looked for, except any that an order of spins or orbitals brings, so the crystal may be unstable against one.", "The values with spin–orbit coupling rest on a further run, with no atom moved and the spins started along c. All the others leave it out. With Pa to Cm we haven't tested the coupling's effect on the formation energy against measurement, and it can differ much between functionals and between programs.", "The hull is built from a list of measured and predicted phases of these elements, in the same method. Most of those were relaxed by a learned potential and then loosely by DFT, which in a few left the potential's cell as it was.", "In our tests the cohesive energies of 22 transition metals missed by 0.4 eV per atom on average, and a compound carries its elements' errors in proportion.", "In our tests the cohesive energies of Th to Cm missed by up to 1 eV per atom.", "The density takes Cm's mass number as 247.", "A label such as Cm1 counts that element's sites, in the structure's order.", "Our list of phases has no other structure of this formula, so none was compared.", "Nearly all the compounds of Cm from which the hull is built are copies of like elements' compounds, so a missing competing phase is likelier than usual.", "Curium has no stable isotope, so this crystal is radioactive.", "Its gap is called direct or indirect in the zone of the magnetic cell, which is twice as large as the crystal's primitive cell and folds its bands.", "r²SCAN can choose the wrong magnetic order, or give one to a crystal that really has none."], "caution": "Some of these results are doubtful; see the notes after them.", "values": {"formation_energy_eV_per_atom": -1.761, "energy_above_hull_meV_per_atom": 0, "cohesive_energy_eV_per_atom": 5.15, "band_gap_eV": 1.78, "gap_is_direct": true, "least_direct_gap_eV": 1.78, "density_g_per_cm3": 6.86, "volume_Å3_per_atom": 21.55, "magnetic_order": "antiferromagnetic", "kind_of_order_is_decided_in_this_method": true, "net_moment_μB_per_formula_unit": 0.0, "formation_energy_with_spin_orbit_eV_per_atom": -1.742, "band_gap_with_spin_orbit_eV": 1.77, "dimensions_of_bonding": 3, "is_polar": true, "nearest_neighbours_Å": {"Si–S": 2.09, "Ni–S": 2.51, "Cm–S": 2.76}, "neighbours": {"Ni": "6 S at 2.51 Å [NiS₆ octahedron, angles 85 to 95°]", "Cm1 and Cm2": "8 S at 2.76 to 3.22 Å", "Si1 and Si2": "4 S at 2.09 to 2.13 Å [SiS₄ tetrahedron, angles 106 to 113°]", "S1, S2, S4 and S6": "1 Si at 2.09 to 2.13 Å and 3 Cm at 2.84 to 3.02 Å", "S3": "1 Ni at 2.51 Å and 4 Cm at 2.77 to 3.05 Å", "S5": "1 Ni at 2.51 Å and 4 Cm (3 at 2.76 to 2.84 and 1 at 3.22 Å)"}, "shortest_distances_of_other_pairs_Å": {"Ni–Cm": 3.39, "Cm–Si": 3.61}, "lowest_mixture_of_other_formulas": [{"formula": "Cm4Si3S12", "space_group": "P2_1/c", "share_of_atoms": 0.551, "formation_energy_eV_per_atom": -1.582, "structure_is_by_analogy": true}, {"formula": "Cm2S3", "space_group": "Pnma", "share_of_atoms": 0.362, "formation_energy_eV_per_atom": -2.266, "structure_is_by_analogy": true}, {"formula": "NiS", "space_group": "P6_3/mmc", "share_of_atoms": 0.087, "formation_energy_eV_per_atom": -0.486}], "energy_above_that_mixture_meV_per_atom": -27}, "structure": {"cell": {"a": 10.019, "c": 5.701}, "sites": [["Ni", "1a", 0, 0, 0.0004], ["Cm", "3d", 0.1269, 0.3554, 0.727], ["Cm", "3d", 0.3563, 0.2306, 0.2276], ["Si", "1b", "1/3", "2/3", 0.138], ["Si", "1c", "2/3", "1/3", 0.6441], ["S", "1b", "1/3", "2/3", 0.5053], ["S", "1c", "2/3", "1/3", 0.0111], ["S", "3d", 0.0846, 0.242, 0.2336], ["S", "3d", 0.1092, 0.5853, 0.9947], ["S", "3d", 0.2408, 0.1537, 0.7636], ["S", "3d", 0.5222, 0.1094, 0.5002]], "relaxed_in": "r²SCAN", "before_relaxation": {"source": "a guess, made by putting other elements into another crystal's structure, with its cell estimated from like compounds, by learned potentials and a fit to DFT's volumes", "space_group": "P3", "cell": {"a": 10.04, "c": 5.645}, "sites": [["Ni", "1a", 0, 0, 0], ["Cm", "3d", 0.1224, 0.3536, 0.7317], ["Cm", "3d", 0.3545, 0.2314, 0.2278], ["Si", "1b", "1/3", "2/3", 0.1406], ["Si", "1c", "2/3", "1/3", 0.643], ["S", "1b", "1/3", "2/3", 0.5116], ["S", "1c", "2/3", "1/3", 0.014], ["S", "3d", 0.0821, 0.2417, 0.2305], ["S", "3d", 0.1099, 0.5883, 0.9944], ["S", "3d", 0.2404, 0.1557, 0.7602], ["S", "3d", 0.5206, 0.1097, 0.4974]]}}, "notes_on_the_results": {"notes": ["Through its 6 S, Ni shares faces with 6 Cm, and corners with 6 Cm. Through its 8 S, each Cm shares faces with 1 Ni and 2 Cm, edges with 4 Cm and 1 Si, and corners with 1 Ni, 6 Cm and 2 Si. Through its 4 S, each Si shares edges with 3 Cm, and corners with 6 Cm.", "The formation energy is relative to ferromagnetic fcc Ni, antiferromagnetic distorted double hcp Cm, diamond Si and orthorhombic S₈.", "The relaxed crystal is itself among the listed phases, one built by analogy with a form of La₆NiSi₂S₁₄.", "Without a U, the gap in r²SCAN of a compound with moments on an open d shell can be several times too narrow."]}, "run_times": {"relaxation_and_ground_state": ["r²SCAN single point, 6 runs (23 atoms, spin-polarised): from 73 s (16 k-points, light settings) to 3.8 min (24 k-points) on 4 vCPUs (Intel Xeon), summing to 10 min.", "r²SCAN single point, 32 runs (spin-polarised): from 29 s (23 atoms, 16 k-points, light settings) to 5.3 min (23 atoms, 128 k-points) on 16 vCPUs (Intel Xeon), summing to 35 min.", "r²SCAN relaxation (23 atoms, 24 k-points, spin-polarised, 8 steps): 4.9 min on 16 vCPUs (Intel Xeon).", "r²SCAN single point with band energies, 3 runs (46 atoms, spin-polarised): from 1.7 min (9 k-points, bands at 9 k-points) to 6.0 min (4×4×4 k-mesh, bands at 14 k-points) on 16 vCPUs (Intel Xeon), summing to 13 min.", "r²SCAN+SOC single point with band energies (46 atoms, 9 k-points, bands at 9 k-points): 24 min on 16 vCPUs (Intel Xeon).", "Together these used 21 vCPU-hours."]}}